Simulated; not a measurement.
{"material": "amorphous La₇₉Zr₂₁ oxide", "family": "amorphous high-κ oxides", "design": {"base": "La", "second": "Zr", "second_percent": 21, "third": null, "third_percent": 0, "fourth": null, "fourth_percent": 0, "nitrogen": 0}, "nominal_atomic_percent": {"La": 30.33, "O": 61.61, "Zr": 8.06}, "method": "One cell of this glass, which learned potentials quenched from the melt and DFT then relaxed. One cell's values scatter about the glass's. Springs kept the hot anions from pairing. So fast a quench leaves more disorder than a real glass has, and the composition may really crystallise or unmix. VASP then calculated the cells in r²SCAN+rVV10 at one k-point, without spin. A learned potential proposes how the ions follow a strain or a field, and directions in which it slides are pinned. That can leave one cell's modulus a fifth too high. The moduli are Voigt's averages, an upper bound. Neighbours are counted within 1.32 times the cation's usual distance to its three nearest anions, and their means are over the cations. The mean bond length averages each kind of bond's median. The formation energy is from the elements' crystals and molecules, with no correction. The electrons' responses are plain r²SCAN's. The spectrum is of independent electrons on a finer mesh, with the empty bands raised by HSE06's shift. Tauc's line is fitted where α is 30,000 to 200,000 per cm, and no gap is given where it ends well below the cells' lowest transitions. The index is at 633 nm, from ε∞ in a finite field, with that spectrum's dispersion.", "check_against_measurements": {"summary": "Against measurements on dense films and bulk glasses of oxides and oxynitrides, this method's mean error, and its root-mean-square error in a change, were: density 1% low and 5% (45 cases); Young's modulus 18% low and 21% (29 cases); index 1% high and 3% (34 cases); dielectric constant κ 3% low and 37% (76 cases); Tauc gap 13% low and 23% (31 cases, and 1 with no value). Over amorphous materials of all sorts, they were 1% high and 2% for 50 bond lengths, and 1% high and 13% for 53 coordination numbers. No formation energy or thermal conductivity was compared.", "properties": {"density": {"bar": "met", "least_change_taken_as_resolved": "12%"}, "Young's modulus": {"bar": "missed, with an error in a change of 21% (23% among films), against a bar of 11% and 64% for predicting no change", "least_change_taken_as_resolved": "26%"}, "refractive index": {"bar": "missed, with an error in a change of 4.1% among films, against a bar of 3.5% and 19% for predicting no change", "least_change_taken_as_resolved": "7%"}, "dielectric constant κ": {"bar": "missed, with an error in a change of 37% (45% among films), against a bar of 15% and 90% for predicting no change", "least_change_taken_as_resolved": "57%"}, "Tauc gap": {"bar": "missed, with an error in a change of 23%, against a bar of 9% and 39% for predicting no change", "least_change_taken_as_resolved": "26%"}, "mean bond length": {"bar": "missed, with an error in a change of 2.7% among films, against a bar of 2% and 22% for predicting no change", "least_change_taken_as_resolved": "4%"}, "mean coordination number": {"bar": "missed, with an error in a change of 13% (15% among films), against a bar of 10% and 69% for predicting no change", "least_change_taken_as_resolved": "17%"}}}, "known_limit": "In the comparison with measurements, five of nine films with much La or Zr had a calculated κ of 1.6 to 1.8 times the measured one, though two of LaLuO₃ had a third too little. So a rise in κ that comes from adding either may not be real.", "atoms_in_the_cell": {"La": 30, "O": 61, "Zr": 8}, "density_g_per_cm3": 5.888, "youngs_modulus_gpa": 63.512, "mean_coordination": 6.184, "mean_bond_length_angstrom": 2.384, "formation_energy_ev_per_atom": -3.672, "bulk_modulus_gpa": 70.17, "shear_modulus_gpa": 23.538, "failures": [], "structure_from_the_learned_potential": {"cubic_cell_side_angstrom": 11.858, "positions_angstrom": {"La": [[8.045, 10.347, 3.582], [5.412, 7.703, 3.936], [7.237, 9.994, 10.646], [5.196, 7.43, 0.521], [7.44, 4.63, 1.017], [11.655, 6.552, 8.201], [4.621, 5.963, 6.831], [5.821, 9.476, 7.139], [11.113, 7.702, 4.704], [0.639, 7.259, 0.148], [2.497, 9.595, 2.844], [8.992, 7.748, 1.173], [7.967, 1.693, 10.433], [10.573, 3.974, 10.809], [7.944, 6.332, 9.011], [10.17, 11.683, 0.751], [3.029, 8.553, 9.585], [0.763, 0.603, 8.253], [4.369, 0.35, 9.128], [1.508, 3.393, 5.516], [5.174, 0.827, 1.18], [4.609, 0.259, 4.819], [6.665, 2.491, 7.008], [10.273, 3.437, 7.135], [11.051, 4.529, 2.561], [7.963, 1.925, 3.645], [10.755, 9.611, 9.663], [11.181, 11.765, 4.692], [4.802, 3.861, 3.547], [5.158, 4.151, 9.873]], "O": [[2.975, 3.633, 10.818], [7.68, 4.149, 10.662], [6.891, 8.978, 5.026], [3.313, 0.009, 2.498], [8.477, 3.44, 5.586], [1.341, 5.202, 1.584], [6.328, 0.11, 3.163], [3.224, 4.959, 4.906], [4.661, 8.926, 2.174], [4.126, 9.92, 5.35], [2.591, 2.063, 8.243], [9.616, 0.384, 2.93], [10.757, 11.035, 7.503], [7.784, 10.245, 8.277], [3.849, 5.898, 2.367], [11.743, 1.703, 6.288], [8.296, 10.007, 1.193], [9.606, 2.107, 0.224], [5.006, 9.873, 9.594], [3.049, 2.038, 4.32], [5.181, 4.998, 0.241], [5.873, 2.341, 4.867], [9.554, 6.546, 3.375], [6.369, 5.558, 4.773], [3.043, 6.684, 11.48], [0.758, 0.245, 1.572], [8.635, 0.126, 5.525], [6.351, 0.187, 11.211], [0.778, 8.149, 9.746], [2.919, 7.793, 4.48], [0.02, 2.597, 9.34], [7.34, 7.575, 11.162], [0.396, 11.425, 10.457], [0.477, 5.334, 4.33], [6.254, 4.595, 7.858], [3.384, 4.988, 8.457], [9.147, 11.395, 10.441], [3.315, 2.937, 1.711], [0.904, 7.719, 2.672], [0.687, 4.476, 7.396], [10.293, 5.711, 0.608], [6.812, 6.802, 2.036], [10.225, 9.706, 4.178], [5.518, 0.243, 7.025], [1.347, 10.469, 4.816], [3.585, 8.047, 7.424], [6.403, 2.757, 1.912], [5.857, 2.103, 9.251], [9.862, 4.856, 8.843], [8.724, 1.686, 8.13], [8.751, 4.069, 3.022], [2.388, 10.509, 7.948], [6.282, 7.346, 7.804], [0.614, 5.253, 10.206], [10.76, 8.918, 0.084], [0.689, 8.078, 6.551], [0.451, 2.525, 3.415], [9.741, 5.902, 6.079], [2.186, 9.447, 0.305], [9.762, 7.726, 8.892], [3.361, 0.453, 11.314]], "Zr": [[2.139, 6.214, 3.485], [2.053, 1.659, 2.579], [3.086, 4.82, 0.567], [1.757, 3.818, 9.121], [1.761, 11.334, 11.847], [8.4, 5.333, 4.69], [2.33, 9.282, 6.262], [8.897, 11.633, 7.446]]}}, "structure_relaxed_by_dft": {"cubic_cell_side_angstrom": 11.831, "positions_angstrom": {"La": [[8.003, 10.296, 3.587], [5.361, 7.683, 3.927], [7.228, 9.955, 10.622], [5.175, 7.456, 0.522], [7.428, 4.665, 1.02], [11.636, 6.528, 8.177], [4.611, 5.95, 6.814], [5.81, 9.435, 7.131], [11.079, 7.702, 4.693], [0.642, 7.261, 0.143], [2.466, 9.578, 2.837], [8.994, 7.746, 1.179], [7.961, 1.7, 10.433], [10.596, 3.95, 10.794], [7.948, 6.312, 9.018], [10.15, 11.62, 0.763], [3.036, 8.505, 9.552], [0.773, 0.602, 8.217], [4.365, 0.351, 9.114], [1.518, 3.37, 5.513], [5.166, 0.813, 1.182], [4.599, 0.246, 4.806], [6.658, 2.477, 6.978], [10.251, 3.422, 7.123], [11.021, 4.512, 2.559], [7.939, 1.926, 3.604], [10.747, 9.604, 9.621], [11.151, 11.756, 4.663], [4.789, 3.87, 3.512], [5.179, 4.181, 9.844]], "O": [[3.019, 3.588, 10.774], [7.663, 4.162, 10.643], [6.89, 8.897, 5.052], [3.302, 11.829, 2.467], [8.481, 3.442, 5.562], [1.326, 5.178, 1.563], [6.312, 0.093, 3.157], [3.218, 4.945, 4.879], [4.64, 8.93, 2.178], [4.122, 9.877, 5.307], [2.587, 2.074, 8.128], [9.571, 0.382, 2.92], [10.728, 11.012, 7.466], [7.771, 10.199, 8.265], [3.815, 5.913, 2.353], [11.702, 1.703, 6.264], [8.257, 9.977, 1.199], [9.596, 2.117, 0.244], [4.989, 9.837, 9.622], [3.035, 2.01, 4.307], [5.172, 5.006, 0.265], [5.846, 2.332, 4.841], [9.513, 6.56, 3.373], [6.331, 5.53, 4.75], [3.058, 6.664, 11.407], [0.739, 0.19, 1.588], [8.575, 0.133, 5.511], [6.348, 0.187, 11.182], [0.777, 8.13, 9.712], [2.859, 7.777, 4.477], [0.058, 2.574, 9.34], [7.349, 7.528, 11.165], [0.422, 11.391, 10.415], [0.458, 5.317, 4.332], [6.247, 4.575, 7.799], [3.38, 5.006, 8.435], [9.134, 11.375, 10.412], [3.29, 2.938, 1.701], [0.867, 7.693, 2.654], [0.687, 4.456, 7.386], [10.265, 5.7, 0.606], [6.778, 6.843, 2.07], [10.191, 9.696, 4.137], [5.539, 0.206, 7.016], [1.35, 10.49, 4.807], [3.582, 8.041, 7.374], [6.398, 2.746, 1.858], [5.84, 2.117, 9.236], [9.855, 4.823, 8.846], [8.711, 1.68, 8.119], [8.718, 4.089, 3.016], [2.397, 10.513, 7.921], [6.203, 7.321, 7.939], [0.667, 5.226, 10.203], [10.742, 8.954, 0.093], [0.674, 8.077, 6.545], [0.429, 2.507, 3.408], [9.705, 5.929, 6.088], [2.187, 9.387, 0.296], [9.757, 7.694, 8.928], [3.349, 0.43, 11.282]], "Zr": [[2.106, 6.197, 3.471], [2.044, 1.647, 2.579], [3.077, 4.814, 0.538], [1.785, 3.797, 9.096], [1.76, 11.282, 11.828], [8.373, 5.348, 4.694], [2.314, 9.278, 6.248], [8.866, 11.603, 7.425]]}}, "run_times": ["melt and quench on the learned potential PET-MAD-S 1.6, 6 runs (99 atoms): 3,971 to 9,924 s each on 4 vCPUs (Intel Xeon).", "r²SCAN+rVV10 relaxation in VASP, 6 runs (99 atoms): 905 to 1,813 s each on 16 vCPUs (AMD EPYC, Intel Xeon).", "r²SCAN response to a field in VASP, 4 runs (99 atoms): 2,465 to 4,924 s each on 16 vCPUs (AMD EPYC, Intel Xeon).", "r²SCAN+rVV10 force constants in VASP, 4 runs (99 atoms): 1,096 to 1,319 s each on 16 vCPUs (Intel Xeon).", "r²SCAN+rVV10 elastic constants in VASP, 6 runs (99 atoms): 1,874 to 4,278 s each on 16 vCPUs (AMD EPYC, Intel Xeon).", "HSE06 levels in VASP, 4 runs (99 atoms): 408 to 672 s each on 16 vCPUs (AMD EPYC, Intel Xeon).", "r²SCAN optical spectrum in VASP, 4 runs (99 atoms): 1,427 to 2,105 s each on 16 vCPUs (AMD EPYC, Intel Xeon)."]}